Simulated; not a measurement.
{"formula": "K2FeTeO6", "space_group": "R-3m", "property": "altermagnetism and spin splitting", "method": {"name": "r²SCAN+U (U = 2.5 eV on Fe)", "program": "dft", "known_error": "Its classing of a given order agreed with a second analysis for all 137 antiferromagnets in our tests, so it is as sure as the calculated order and structure."}, "notes": ["In the calculated order, spins are opposed in all of the Fe–Fe pairs at 5.10 Å and in none at 5.58 Å. The real crystal's pattern can be another.", "The values leave out spin–orbit coupling.", "The remaining notes are on the crystal's structure and ground state.", "r²SCAN+U can choose the wrong magnetic order, or give one to a crystal that really has none."], "caution": "The crystal's structure or ground state is in some doubt; see the notes after the results.", "values": {"is_altermagnet": false, "largest_spin_moment_within_a_sphere_μB": 3.74}, "structure": {"cell": {"a": 5.712, "c": 28.397}, "sites": [["K", "6c", 0, 0, 0.1262], ["K", "6c", 0, 0, 0.2802], ["Fe", "6c", 0, 0, 0.4017], ["Te", "3a", 0, 0, 0], ["Te", "3b", 0, 0, 0.5], ["O", "18h", 0.1481, 0.8519, 0.4567], ["O", "18h", 0.1595, 0.8405, 0.0392]], "relaxed_in": "r²SCAN+U (U = 2.5 eV on Fe)", "starting_structure": "a calculated one from the Open Quantum Materials Database"}, "ground_state": {"method": "r²SCAN+U", "program": "dft", "energy_above_hull_meV_per_atom": 93, "magnetic_order": "antiferromagnetic"}, "notes_on_the_results": {"notes": ["It isn't an altermagnet, since a translation takes one spin's atoms to the other's, which makes the two spins' bands the same at every k-point. None of the orders that were searched is one.", "The remaining notes are on the crystal's structure and ground state.", "The crystal comes out as a metal with its U, which suits insulators: a U favours moments, and an order of charges or orbitals that would open a gap can be missed."]}}